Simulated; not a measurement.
{"formula": "Be2SnSiAs4", "space_group": "I-4", "property": "point defect", "of": {"defect": "Sb on Sn's site"}, "method": {"name": "DD-RSH-CAM supercell at one k-point, with the atoms held where r²SCAN left them after a search in PBEsol, and corrected for its size", "program": "VASP 6.6.1, with our DFT code for the band gap and the permittivities, our DFT code for the step to the valence-band top, and pydefect 0.10.1 for the correction", "known_error": "Seventeen donors' levels were 0.19 eV from measured ones on average, but the six deeper than 0.1 eV were 0.4 off and the worst 1.7. Any check of this hybrid's levels against measurement, here or in the notes, used r²SCAN's step from the supercell's highest filled level to the valence-band top. None was repeated with the hybrid's own step, which is used here. That step is calculated in our DFT code, and is taken to be the same in VASP."}, "notes": ["Charges from +1 to −1 were calculated, in a supercell of 48 atoms whose images lie 10.2 Å apart. There, at one mean-value k-point, away from Γ, VASP relaxed ten defect structures with PBEsol, and then, with r²SCAN, the best at each charge that the defect held. A relaxation stops, often at its first step in the second functional, once it is predicted to gain under 4 meV more in the first or 8 meV in the second, and that gain is counted. One that runs out of steps may have up to 50 meV left. The size correction (after Kumagai and Oba) uses a static permittivity of 12.0 to 12.1 by axis.", "Only the nearest neighbours are listed, so longer bonds may be left out.", "The remaining notes are on the crystal's structure and ground state.", "With spin–orbit coupling a gap in r²SCAN is usually too narrow, so it needn't be nearer the real one than the gap without."], "caution": "Some of these results are doubtful; see the notes after them.", "values": {"host_band_gap_eV": 1.34, "stable_charges": [1, 0], "further_charges_may_be_stable": true, "transition_levels": [{"charges": "+1/0", "above_valence_band_eV": null, "below_conduction_band_eV": null}]}, "structure": {"cell": {"a": 5.475, "c": 10.974}, "sites": [["Be", "2a", 0, 0, 0], ["Be", "2c", 0, 0.5, 0.25], ["Sn", "2b", 0, 0, 0.5], ["Si", "2d", 0, 0.5, 0.75], ["As", "8g", 0.2164, 0.23, 0.1322]], "relaxed_in": "r²SCAN", "starting_structure": "a calculated one from the Open Quantum Materials Database"}, "ground_state": {"method": "r²SCAN", "program": "our DFT code", "energy_above_hull_meV_per_atom": 14, "magnetic_order": "none"}, "notes_on_the_results": {"notes": ["VASP then ran DD-RSH-CAM on three of the defect's structures and on the perfect cell, with the atoms held. Those are the states that were stable in r²SCAN or might become so, and the hybrid hasn't tested any other charge. The valence-band top is the perfect cell's highest level, moved by DD-RSH-CAM's own step from its k-point to the true top, and the gap of 1.3 eV is DD-RSH-CAM's by our DFT code. These values leave out spin–orbit coupling, which narrows the ground state's gap by 0.10 eV. The step from the perfect cell's highest filled level to the valence-band top is 0.59 eV, by two DD-RSH-CAM runs in our DFT code on r²SCAN's structures: the perfect supercell at its one k-point, and the crystal's own cell on a k-mesh. Having only one k-point shifts that level, usually downwards through the exact exchange, and counting the step from it cancels that error. DD-RSH-CAM's share of exact exchange falls from 100% at short range to 9% at long range, which is the inverse of the crystal's electronic permittivity, and is half way between at 0.4 Å.", "A carrier is widely spread in the hybrid. In so small a cell its exchange with itself and the size correction then make its level too deep, so that isn't settled.", "A charge of −1 isn't counted, since its last carriers are probably the band's own, which only so small a cell holds near the defect.", "As the Fermi level rises through the gap, the defect's charge seems to go from +1 to 0, then −1. (+1/0) isn't settled, and came out 0.99 eV above the valence-band top and 0.34 eV below the conduction-band bottom. (0/−1) isn't settled, and came out 1.24 eV above the valence-band top and 0.10 eV below the conduction-band bottom.", "Counting from the valence-band top, the study from r²SCAN's energies, in HSE06's gap of 1.3 eV, has (+1/0) at 1.05 eV. That puts (+1/0) 0.26 eV below HSE06's conduction-band bottom.", "At a charge of +1, it has 4 As at 2.60 Å, where Sn had 4 As at 2.59 Å. At a charge of 0, with one unpaired electron and 63% of the atoms' spin on one Sb and four As, it has 4 As at 2.65 Å, where Sn had 4 As at 2.59 Å. At a charge of −1, it has 4 As at 2.69 Å, where Sn had 4 As at 2.59 Å.", "At a charge of 0 and −1 a carrier has a wide orbital, which in so small a cell gains up to 0.18 eV too much by exchange with itself, so it may be bound that much less.", "At a charge of −1 the extra electrons spread widely from each of the search's usual starting structures that settled in PBEsol, whose conduction band lies too low. So four distorted starting structures were relaxed again at a k-point where that band lies 0.52 eV higher. None gave a settled structure with those electrons localised in the gap. A DX centre isn't ruled out.", "The remaining notes are on the crystal's structure and ground state.", "At its size, the gap in r²SCAN is typically 20 to 40% too narrow, by our tests, and can be under half the real one."]}, "run_times": {"this_property": ["Our DFT code, r²SCAN DFPT permittivity and Born charges with their ground state (8 atoms, 128 k-points, 432-point k-mesh for the density and further k-points of its own for the field's response): 50 s on 16 vCPUs (AMD EPYC).", "Our DFT code, RPA@r²SCAN dielectric matrix at one q-point with its ground state (8 atoms, 4 k-points, 686 empty bands, 150 eV screening cutoff): 10 s on 16 vCPUs (AMD EPYC).", "Our DFT code, DD-RSH-CAM single point (8 atoms, 5×5×5 k-mesh): 49 s on 16 vCPUs (AMD EPYC).", "Our DFT code, DD-RSH-CAM's screened stand-in single point with band energies (8 atoms, 5×5×5 k-mesh, bands at 4 k-points): 1.9 min on 16 vCPUs (AMD EPYC).", "Our DFT code, r²SCAN single point (8 atoms, 75 k-points): 7 s on 4 vCPUs (AMD EPYC).", "Our DFT code, HSE06 single point with band energies (8 atoms, 5×5×5 k-mesh, bands at 4 k-points): 92 s on 16 vCPUs (AMD EPYC).", "Our DFT code, r²SCAN single point with band energies (8 atoms, 128 k-points, bands at 4 k-points): 9 s on 4 vCPUs (AMD EPYC).", "Our DFT code, r²SCAN DFPT Γ-point phonons, permittivity and Born charges with their ground state (8 atoms, 128 k-points, 432-point k-mesh for the density and further k-points of its own for the field's response): 82 s on 16 vCPUs (AMD EPYC).", "pydefect, finite-size charge corrections, 12 runs: 2 to 3 s each on 4 vCPUs, summing to 29 s.", "Our DFT code, DD-RSH-CAM single point of the perfect supercell for the step to the valence-band top (48 atoms, 1 k-point): 26 s on 16 vCPUs (Intel Xeon).", "Our DFT code, DD-RSH-CAM single point with band edges for the step to the valence-band top (8 atoms, 125 k-points): 18 s on 16 vCPUs (Intel Xeon).", "Its runs, timed or not, include those on the perfect crystal, and the semilocal search for the defect's structures."]}}